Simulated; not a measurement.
{"material": "amorphous Ge₄₇S₅₃", "nominal_atomic_percent": {"Ge": 47.0, "S": 53.0}, "how_its_cells_were_made": "A learned potential (a NEP) cooled 6 melts of about 100 atoms (starting temperature 1200 K) at 0.7 K/ps, under 0.3 GPa, and another, PET-MAD, annealed them. VASP, in r²SCAN+rVV10 without spin, then relaxed each glass's atoms and volume at 0 K. The melts were cooled under a load, which was chosen to bring six trial glasses near their measured densities. So fast a quench leaves more disorder than a real glass has, and the composition may really crystallise or unmix.", "cell": "Number 5 of 6. One cell's values scatter about the glass's.", "atoms_in_the_cell": {"Ge": 47, "S": 53}, "structure": {"method": "A learned potential's quench, last relaxed in r²SCAN+rVV10 by our DFT code.", "cubic_cell_side_angstrom": 13.444, "positions_angstrom": {"Ge": [[6.8, 10.47, 10.76], [8.12, 2.06, 3.16], [2.92, 12.72, 11.4], [10.99, 10.56, 3.15], [12.98, 3.09, 7.32], [8.85, 4.72, 12.94], [11.63, 9.01, 6.24], [4.13, 2.36, 12.96], [8.69, 1.63, 10.95], [9.26, 9.84, 11.6], [8.13, 4.37, 5.79], [11.71, 5.54, 5.29], [10.94, 0.65, 11.85], [1.85, 4.1, 4.01], [9.55, 12.89, 8.56], [5.7, 12.82, 0.1], [10.47, 6.49, 10.11], [11.36, 3.48, 1.27], [3.25, 5.98, 12.8], [1.34, 4.85, 7.55], [8.19, 8.36, 1.25], [0.81, 4.26, 10.95], [5.43, 2.38, 6.09], [6.83, 5.93, 10.09], [5.58, 6.02, 7.02], [6.51, 0.52, 11.45], [3.81, 9.07, 12.68], [0.92, 1.59, 5.88], [12.88, 7.94, 13.1], [4.0, 7.82, 4.46], [11.29, 0.33, 2.14], [0.86, 1.17, 9.58], [0.45, 7.82, 10.78], [3.68, 6.56, 1.98], [6.51, 4.89, 0.28], [10.82, 6.41, 12.78], [0.64, 12.53, 6.41], [5.03, 10.68, 5.84], [5.08, 13.26, 3.71], [5.55, 9.04, 7.65], [10.63, 5.14, 3.04], [2.66, 11.31, 5.29], [0.78, 11.5, 0.87], [10.06, 10.92, 6.34], [10.25, 10.4, 0.78], [12.86, 9.98, 9.6], [1.54, 9.37, 2.17]], "S": [[11.04, 3.67, 6.32], [9.14, 11.02, 4.32], [4.68, 1.96, 3.88], [8.49, 4.58, 3.41], [3.73, 8.96, 1.59], [0.44, 5.88, 5.21], [5.21, 9.01, 9.85], [5.77, 9.23, 4.31], [0.01, 9.17, 7.46], [3.19, 12.19, 3.25], [4.77, 1.87, 10.89], [12.64, 1.68, 1.0], [10.68, 8.84, 9.89], [5.67, 4.81, 5.19], [2.28, 6.3, 10.7], [10.59, 7.04, 6.56], [5.26, 5.26, 11.88], [5.42, 4.68, 8.72], [8.41, 11.06, 7.84], [6.63, 12.71, 2.12], [2.07, 10.6, 12.4], [10.32, 6.98, 1.67], [8.35, 3.9, 10.83], [0.6, 7.39, 1.56], [10.31, 1.43, 3.74], [2.4, 3.71, 13.2], [5.81, 10.59, 12.94], [1.63, 12.81, 8.52], [0.92, 0.5, 11.69], [6.06, 6.5, 1.76], [6.11, 12.42, 9.85], [12.18, 8.91, 4.07], [12.53, 12.26, 3.21], [3.84, 7.54, 6.95], [12.41, 10.23, 13.26], [3.56, 0.22, 0.31], [9.34, 2.76, 0.55], [2.57, 3.28, 6.17], [9.97, 12.73, 0.56], [0.47, 2.27, 3.81], [10.52, 12.27, 10.46], [12.73, 6.1, 9.7], [7.8, 2.07, 5.61], [12.33, 4.69, 13.12], [2.01, 9.18, 4.51], [8.52, 1.38, 8.7], [2.16, 3.03, 9.36], [11.03, 12.88, 6.89], [7.22, 7.53, 7.24], [8.17, 7.89, 12.45], [5.81, 2.81, 0.88], [12.25, 1.96, 9.2], [6.14, 12.61, 5.59]]}}, "density": {"method": "The volume that VASP's r²SCAN+rVV10 gave after the learned potential's quench.", "known_error": "It was about 4% under the measured density in 32 chalcogenide glasses and films.", "g_per_cm3": 3.49}, "thermal_conductivity": {"method": "Calculated by the harmonic theory of Allen and Feldman, in r²SCAN+rVV10 without spin, by our plane-wave PAW DFT code. That relaxed the cell's atoms again at its volume, to 0.003 eV/Å, and found its force constants by perturbation theory, at 300 eV and Γ. They were interpolated to 4×4×4 wavevectors, with the long-ranged forces of the Born charges. A mode's diffusivity sums its couplings to the others by the heat flux, and we gave that sum's delta function a Gaussian's standard deviation of 0.57 meV, which is four spacings of the lower half of the modes. The modes have Bose–Einstein statistics, and the structure is frozen at every temperature. Anharmonicity, the long free paths of sound waves, any electrons' heat and a film's interfaces are left out.", "known_error": "It usually reads low, and it failed its check on changes. For about 35 chalcogenide glasses and films at room temperature, it gave a median of about 0.75 of the measured value, and 0.6 to 1.15 for eight in ten. Most bulk selenides read about 0.7, as did Ge₂Sb₂Te₅, the best-measured film, while one laboratory's films and two Te-rich glasses mostly read high. It followed the changes among bulk Ge–Ga–Se glasses, but among like tellurides it did worse than assuming none. Other temperatures are unchecked, and many such glasses soften or crystallise below 600 K.", "at_300_k_w_per_m_k": 0.264, "along_x_y_and_z_at_300_k_w_per_m_k": [0.209, 0.291, 0.291], "by_temperature_w_per_m_k": {"100 K": 0.213, "150 K": 0.239, "200 K": 0.252, "250 K": 0.259, "300 K": 0.264, "400 K": 0.268, "500 K": 0.271, "600 K": 0.272}}, "dielectric_response": {"method": "Perturbation theory in r²SCAN+rVV10 by our DFT code, on one shifted k-point, with the ions' part from the harmonic modes at Γ. One soft mode can dominate that part in a cell.", "known_error": "These weren't checked against measurements, and defect levels in a quenched cell's gap can inflate them. In 99 chalcogenide cells the electronic constant was a median 6% above that of a method in VASP, and the static one 9%.", "electronic_dielectric_constant": 8.24, "static_dielectric_constant": 19.5, "mean_born_charges_e": {"Ge": 2.24, "S": -1.98}}, "run_times": ["r²SCAN+rVV10 relaxation, perturbation theory with a field and Allen–Feldman sums in our DFT code (100 atoms): 534 s on 16 vCPUs (AMD EPYC)."]}